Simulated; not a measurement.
{"material": "amorphous Sc₂Sn₂O₇ on 4H-SiC", "family": "amorphous insulators on GaN and silicon carbide", "design": {"channel": "4H-SiC", "host": "Sc", "guest": "Sn", "share": 0.5, "nitrogen": 0}, "what": "one periodic stack of partly crystallised Sc₂Sn₂O₇ and 4H-SiC(0001), with two interfaces", "formula": "Sc18Sn18C120H24O75Si120", "method": "Quenched from the melt with the learned potential PET-MAD, and partly relaxed in r²SCAN with the channel's inner planes held. The barriers use this stack's line-up, HSE06 edges for the channel, and dielectric-dependent PBE0 edges for the vibrating glass. The channel is two mirrored halves, whose backs are capped with hydrogen and face each other across a gap.", "check_against_measurements": {"summary": "Barriers for holes were compared with 18 photoemission values from three groups, mostly of simple oxides on GaN. A change of insulator within one group's values was 0.63 eV off, against 1.03 eV for predicting no change, but among the metal oxides alone it was hardly better than predicting no change. Barriers for electrons failed the same check (1.6 eV off, no better than no change), and oxynitrides, the interface's own dipole and the other properties are unchecked.", "properties": {"barrier for holes": {"bar": "missed, with an error in a change of 0.63 eV, where 0.5 was allowed and predicting no change gives 1.03", "least_change_taken_as_resolved": "0.65 eV"}}, "failed": {"barrier for electrons": "an error in a change of 1.63 eV, against a bar of 0.50 and 1.60 for predicting no change"}}, "known_limit": "Against 12 measured cases on GaN and SiC, ten of this method's conduction edges were within about 0.8 eV, as often high as low. MgO's was about 3 eV too low, and that of an oxide of Al and Ti 1.5 eV too high. So a change in the barrier for electrons between insulators was no better than predicting none.", "caveats": ["By our own rule, a cell is partly crystallised if its cations' strongest Bragg peak is over half a perfect crystal's. Glassy ones have 0.15 to 0.4 of it, and some lie between.", "The hybrid's gaps of these glasses can miss those of real films by about 2 eV either way. Silica's is 9.9 eV against a measured 8.9 (Afanas'ev and Stesmans, 2000), and MgO's barriers on GaN are 2.3 eV for holes and 0.1 for electrons, against a measured 1.2 and 2.8 (Supardan and colleagues, 2019)."], "quench_ps": 13.8, "partly_crystallised": true, "strongest_bragg_peak_of_the_cations": 0.633, "barriers_ev": {"electrons": -1.571, "holes": 2.653}, "r2scan_gap_at_one_k_point_ev": 0.805, "largest_force_left_ev_angstrom": 0.078, "structure_from_learned_potential": {"lattice_angstrom": [[9.228, 5.328, 0.0], [-9.228, 5.328, 0.0], [0.0, 0.0, 43.661]], "sites_fractional": [["Si", 0.001, 0.5047, 0.6272], ["Si", 0.1672, 0.8371, 0.6273], ["Si", 0.9971, 0.9999, 0.6287], ["Si", 0.164, 0.3353, 0.629], ["Si", 0.3328, 0.6667, 0.628], ["Si", 0.3323, 0.1694, 0.6276], ["Si", 0.5008, 0.5006, 0.6305], ["Si", 0.664, 0.8356, 0.6277], ["Si", 0.4968, 0.003, 0.626], ["Si", 0.6639, 0.3358, 0.6282], ["Si", 0.8338, 0.6713, 0.6285], ["Si", 0.8316, 0.1699, 0.6275], ["C", 0.1674, 0.669, 0.6128], ["C", 0.3319, 0.0028, 0.6122], ["C", 0.1633, 0.1681, 0.6143], ["C", 0.334, 0.4996, 0.6145], ["C", 0.4984, 0.8351, 0.6132], ["C", 0.4998, 0.337, 0.6133], ["C", 0.6657, 0.6683, 0.6145], ["C", 0.8315, 0.0022, 0.6136], ["C", 0.6658, 0.1701, 0.6132], ["C", 0.8322, 0.5034, 0.6142], ["C", 0.9984, 0.8348, 0.6135], ["C", 0.9989, 0.3357, 0.6134], ["Si", 0.1669, 0.667, 0.57], ["Si", 0.333, 0.0005, 0.5697], ["Si", 0.1658, 0.167, 0.5707], ["Si", 0.3336, 0.4994, 0.5708], ["Si", 0.4996, 0.8334, 0.57], ["Si", 0.5, 0.3344, 0.5704], ["Si", 0.6662, 0.6665, 0.5707], ["Si", 0.8331, 0.0004, 0.5703], ["Si", 0.6666, 0.1676, 0.57], ["Si", 0.833, 0.5008, 0.5704], ["Si", 0.9994, 0.8334, 0.5703], ["Si", 0.0, 0.3336, 0.5702], ["C", 0.1667, 0.5, 0.5557], ["C", 0.3333, 0.8333, 0.5557], ["C", 0.1667, 1.0, 0.5557], ["C", 0.3333, 0.3333, 0.5557], ["C", 0.5, 0.6667, 0.5557], ["C", 0.5, 0.1667, 0.5557], ["C", 0.6667, 0.5, 0.5557], ["C", 0.8333, 0.8333, 0.5557], ["C", 0.6667, 1.0, 0.5557], ["C", 0.8333, 0.3333, 0.5557], ["C", 0.0, 0.6667, 0.5557], ["C", 0.0, 0.1667, 0.5557], ["Si", 0.1667, 0.5, 0.5123], ["Si", 0.3333, 0.8333, 0.5123], ["Si", 0.1667, 1.0, 0.5123], ["Si", 0.3333, 0.3333, 0.5123], ["Si", 0.5, 0.6667, 0.5123], ["Si", 0.5, 0.1667, 0.5123], ["Si", 0.6667, 0.5, 0.5123], ["Si", 0.8333, 0.8333, 0.5123], ["Si", 0.6667, 1.0, 0.5123], ["Si", 0.8333, 0.3333, 0.5123], ["Si", 0.0, 0.6667, 0.5123], ["Si", 0.0, 0.1667, 0.5123], ["C", 0.1667, 0.6667, 0.4979], ["C", 0.3333, 0.0, 0.4979], ["C", 0.1667, 0.1667, 0.4979], ["C", 0.3333, 0.5, 0.4979], ["C", 0.5, 0.8333, 0.4979], ["C", 0.5, 0.3333, 0.4979], ["C", 0.6667, 0.6667, 0.4979], ["C", 0.8333, 0.0, 0.4979], ["C", 0.6667, 0.1667, 0.4979], ["C", 0.8333, 0.5, 0.4979], ["C", 0.0, 0.8333, 0.4979], ["C", 0.0, 0.3333, 0.4979], ["Si", 0.1667, 0.6667, 0.4546], ["Si", 0.3333, 0.0, 0.4546], ["Si", 0.1667, 0.1667, 0.4546], ["Si", 0.3333, 0.5, 0.4546], ["Si", 0.5, 0.8333, 0.4546], ["Si", 0.5, 0.3333, 0.4546], ["Si", 0.6667, 0.6667, 0.4546], ["Si", 0.8333, 0.0, 0.4546], ["Si", 0.6667, 0.1667, 0.4546], ["Si", 0.8333, 0.5, 0.4546], ["Si", 0.0, 0.8333, 0.4546], ["Si", 0.0, 0.3333, 0.4546], ["C", 1.0, 0.5, 0.4404], ["C", 0.1667, 0.8333, 0.4404], ["C", 0.0, 0.0, 0.4404], ["C", 0.1667, 0.3333, 0.4404], ["C", 0.3333, 0.6667, 0.4404], ["C", 0.3333, 0.1667, 0.4404], ["C", 0.5, 0.5, 0.4404], ["C", 0.6667, 0.8333, 0.4404], ["C", 0.5, 1.0, 0.4404], ["C", 0.6667, 0.3333, 0.4404], ["C", 0.8333, 0.6667, 0.4404], ["C", 0.8333, 0.1667, 0.4404], ["Si", 1.0, 0.5, 0.397], ["Si", 0.1667, 0.8333, 0.397], ["Si", 0.0, 0.0, 0.397], ["Si", 0.1667, 0.3333, 0.397], ["Si", 0.3333, 0.6667, 0.397], ["Si", 0.3333, 0.1667, 0.397], ["Si", 0.5, 0.5, 0.397], ["Si", 0.6667, 0.8333, 0.397], ["Si", 0.5, 1.0, 0.397], ["Si", 0.6667, 0.3333, 0.397], ["Si", 0.8333, 0.6667, 0.397], ["Si", 0.8333, 0.1667, 0.397], ["C", 0.1667, 0.6667, 0.3825], ["C", 0.3333, 0.0, 0.3825], ["C", 0.1667, 0.1667, 0.3825], ["C", 0.3333, 0.5, 0.3825], ["C", 0.5, 0.8333, 0.3825], ["C", 0.5, 0.3333, 0.3825], ["C", 0.6667, 0.6667, 0.3825], ["C", 0.8333, 0.0, 0.3825], ["C", 0.6667, 0.1667, 0.3825], ["C", 0.8333, 0.5, 0.3825], ["C", 0.0, 0.8333, 0.3825], ["C", 0.0, 0.3333, 0.3825], ["H", 0.1667, 0.6667, 0.358], ["H", 0.3333, 0.0, 0.358], ["H", 0.1667, 0.1667, 0.358], ["H", 0.3333, 0.5, 0.358], ["H", 0.5, 0.8333, 0.358], ["H", 0.5, 0.3333, 0.358], ["H", 0.6667, 0.6667, 0.358], ["H", 0.8333, 0.0, 0.358], ["H", 0.6667, 0.1667, 0.358], ["H", 0.8333, 0.5, 0.358], ["H", 0.0, 0.8333, 0.358], ["H", 0.0, 0.3333, 0.358], ["Si", 0.0021, 0.5016, 0.0004], ["Si", 0.1697, 0.8353, 0.9991], ["Si", 0.9993, 0.9994, 0.9989], ["Si", 0.1633, 0.3332, 0.9995], ["Si", 0.336, 0.6711, 0.0009], ["Si", 0.3339, 0.1661, 0.9979], ["Si", 0.498, 0.4992, 0.9991], ["Si", 0.6682, 0.8358, 0.999], ["Si", 0.4997, 0.001, 0.9983], ["Si", 0.666, 0.3345, 0.999], ["Si", 0.8329, 0.6641, 0.0006], ["Si", 0.8316, 0.1668, 0.9978], ["C", 0.168, 0.6689, 0.0147], ["C", 0.3344, 0.0009, 0.014], ["C", 0.1666, 0.1671, 0.013], ["C", 0.3323, 0.5001, 0.0141], ["C", 0.5031, 0.837, 0.0142], ["C", 0.4994, 0.334, 0.0136], ["C", 0.6661, 0.6669, 0.0135], ["C", 0.8336, 0.0018, 0.0138], ["C", 0.666, 0.1674, 0.0132], ["C", 0.8332, 0.4994, 0.0145], ["C", 0.0002, 0.8324, 0.0137], ["C", 0.9975, 0.332, 0.0141], ["Si", 0.1669, 0.6673, 0.0576], ["Si", 0.3337, 0.0002, 0.0571], ["Si", 0.1667, 0.1667, 0.0568], ["Si", 0.3331, 0.4997, 0.0574], ["Si", 0.5009, 0.8345, 0.0574], ["Si", 0.4997, 0.3332, 0.057], ["Si", 0.6664, 0.6668, 0.0572], ["Si", 0.8334, 0.0007, 0.057], ["Si", 0.6664, 0.1666, 0.0568], ["Si", 0.8331, 0.4998, 0.0576], ["Si", 0.0002, 0.8332, 0.0572], ["Si", 0.9992, 0.3325, 0.0573], ["C", 0.1667, 0.5, 0.072], ["C", 0.3333, 0.8333, 0.072], ["C", 0.1667, 1.0, 0.072], ["C", 0.3333, 0.3333, 0.072], ["C", 0.5, 0.6667, 0.072], ["C", 0.5, 0.1667, 0.072], ["C", 0.6667, 0.5, 0.072], ["C", 0.8333, 0.8333, 0.072], ["C", 0.6667, 1.0, 0.072], ["C", 0.8333, 0.3333, 0.072], ["C", 0.0, 0.6667, 0.072], ["C", 0.0, 0.1667, 0.072], ["Si", 0.1667, 0.5, 0.1153], ["Si", 0.3333, 0.8333, 0.1153], ["Si", 0.1667, 1.0, 0.1153], ["Si", 0.3333, 0.3333, 0.1153], ["Si", 0.5, 0.6667, 0.1153], ["Si", 0.5, 0.1667, 0.1153], ["Si", 0.6667, 0.5, 0.1153], ["Si", 0.8333, 0.8333, 0.1153], ["Si", 0.6667, 1.0, 0.1153], ["Si", 0.8333, 0.3333, 0.1153], ["Si", 0.0, 0.6667, 0.1153], ["Si", 0.0, 0.1667, 0.1153], ["C", 0.1667, 0.6667, 0.1298], ["C", 0.3333, 0.0, 0.1298], ["C", 0.1667, 0.1667, 0.1298], ["C", 0.3333, 0.5, 0.1298], ["C", 0.5, 0.8333, 0.1298], ["C", 0.5, 0.3333, 0.1298], ["C", 0.6667, 0.6667, 0.1298], ["C", 0.8333, 0.0, 0.1298], ["C", 0.6667, 0.1667, 0.1298], ["C", 0.8333, 0.5, 0.1298], ["C", 0.0, 0.8333, 0.1298], ["C", 0.0, 0.3333, 0.1298], ["Si", 0.1667, 0.6667, 0.173], ["Si", 0.3333, 0.0, 0.173], ["Si", 0.1667, 0.1667, 0.173], ["Si", 0.3333, 0.5, 0.173], ["Si", 0.5, 0.8333, 0.173], ["Si", 0.5, 0.3333, 0.173], ["Si", 0.6667, 0.6667, 0.173], ["Si", 0.8333, 0.0, 0.173], ["Si", 0.6667, 0.1667, 0.173], ["Si", 0.8333, 0.5, 0.173], ["Si", 0.0, 0.8333, 0.173], ["Si", 0.0, 0.3333, 0.173], ["C", 1.0, 0.5, 0.1873], ["C", 0.1667, 0.8333, 0.1873], ["C", 0.0, 0.0, 0.1873], ["C", 0.1667, 0.3333, 0.1873], ["C", 0.3333, 0.6667, 0.1873], ["C", 0.3333, 0.1667, 0.1873], ["C", 0.5, 0.5, 0.1873], ["C", 0.6667, 0.8333, 0.1873], ["C", 0.5, 1.0, 0.1873], ["C", 0.6667, 0.3333, 0.1873], ["C", 0.8333, 0.6667, 0.1873], ["C", 0.8333, 0.1667, 0.1873], ["Si", 1.0, 0.5, 0.2307], ["Si", 0.1667, 0.8333, 0.2307], ["Si", 0.0, 0.0, 0.2307], ["Si", 0.1667, 0.3333, 0.2307], ["Si", 0.3333, 0.6667, 0.2307], ["Si", 0.3333, 0.1667, 0.2307], ["Si", 0.5, 0.5, 0.2307], ["Si", 0.6667, 0.8333, 0.2307], ["Si", 0.5, 1.0, 0.2307], ["Si", 0.6667, 0.3333, 0.2307], ["Si", 0.8333, 0.6667, 0.2307], ["Si", 0.8333, 0.1667, 0.2307], ["C", 0.1667, 0.6667, 0.2451], ["C", 0.3333, 0.0, 0.2451], ["C", 0.1667, 0.1667, 0.2451], ["C", 0.3333, 0.5, 0.2451], ["C", 0.5, 0.8333, 0.2451], ["C", 0.5, 0.3333, 0.2451], ["C", 0.6667, 0.6667, 0.2451], ["C", 0.8333, 0.0, 0.2451], ["C", 0.6667, 0.1667, 0.2451], ["C", 0.8333, 0.5, 0.2451], ["C", 0.0, 0.8333, 0.2451], ["C", 0.0, 0.3333, 0.2451], ["H", 0.1667, 0.6667, 0.2696], ["H", 0.3333, 0.0, 0.2696], ["H", 0.1667, 0.1667, 0.2696], ["H", 0.3333, 0.5, 0.2696], ["H", 0.5, 0.8333, 0.2696], ["H", 0.5, 0.3333, 0.2696], ["H", 0.6667, 0.6667, 0.2696], ["H", 0.8333, 0.0, 0.2696], ["H", 0.6667, 0.1667, 0.2696], ["H", 0.8333, 0.5, 0.2696], ["H", 0.0, 0.8333, 0.2696], ["H", 0.0, 0.3333, 0.2696], ["O", 0.6182, 0.1254, 0.7181], ["Sn", 0.0898, 0.68, 0.8162], ["O", 0.7484, 0.3522, 0.8378], ["Sn", 0.9849, 0.3414, 0.6912], ["O", 0.6586, 0.8921, 0.7667], ["Sc", 0.3346, 0.4917, 0.7001], ["O", 0.9212, 0.4925, 0.7881], ["O", 0.7141, 0.8257, 0.8428], ["O", 0.3782, 0.4717, 0.8988], ["O", 0.1698, 0.5426, 0.915], ["O", 0.99, 0.9532, 0.7357], ["O", 0.4096, 0.8468, 0.7149], ["Sn", 0.6327, 0.2041, 0.8718], ["O", 0.8747, 0.1555, 0.8377], ["O", 0.3398, 0.1719, 0.6639], ["O", 0.2457, 0.3289, 0.8448], ["Sn", 0.7045, 0.4813, 0.929], ["Sn", 0.4055, 0.7855, 0.7594], ["O", 0.3677, 0.6351, 0.8519], ["O", 0.0353, 0.8058, 0.7898], ["O", 0.3464, 0.6802, 0.9637], ["O", 0.554, 0.0215, 0.8379], ["O", 0.9933, 0.9891, 0.9619], ["O", 0.3075, 0.0827, 0.7288], ["O", 0.7236, 0.6727, 0.7237], ["Sn", 0.3004, 0.5113, 0.8098], ["O", 0.9586, 0.7111, 0.846], ["O", 0.0583, 0.2785, 0.8976], ["Sc", 0.1865, 0.4617, 0.8754], ["O", 0.6878, 0.6474, 0.9097], ["O", 0.5089, 0.5028, 0.6688], ["O", 0.4509, 0.641, 0.736], ["O", 0.1537, 0.5209, 0.7139], ["O", 0.5594, 0.2641, 0.7832], ["Sc", 0.0296, 0.5427, 0.747], ["O", 0.6587, 0.3377, 0.6659], ["O", 0.4977, 0.0355, 0.8993], ["O", 0.1573, 0.3445, 0.9616], ["Sn", 0.6946, 0.4989, 0.6965], ["O", 0.7831, 0.9786, 0.7135], ["Sc", 0.8717, 0.0694, 0.7534], ["Sn", 0.8433, 0.8304, 0.936], ["O", 0.8297, 0.6755, 0.6676], ["O", 0.2085, 0.6313, 0.782], ["O", 0.2539, 0.8658, 0.8374], ["O", 0.0061, 0.5096, 0.6648], ["Sn", 0.3226, 0.5126, 0.9407], ["O", 0.883, 0.4871, 0.9126], ["Sn", 0.5692, 0.6728, 0.8748], ["Sn", 0.6084, 0.9606, 0.6939], ["Sn", 0.9118, 0.3314, 0.814], ["O", 0.4998, 0.9989, 0.9604], ["O", 0.6676, 0.3393, 0.9617], ["Sn", 0.6071, 0.4174, 0.8157], ["O", 0.9895, 0.8063, 0.9113], ["O", 0.0253, 0.0011, 0.8497], ["O", 0.3373, 0.1565, 0.9611], ["Sc", 0.1064, 0.1546, 0.8151], ["O", 0.3556, 0.9308, 0.7747], ["O", 0.826, 0.1683, 0.96], ["O", 0.5514, 0.3396, 0.7236], ["O", 0.238, 0.1086, 0.7887], ["Sc", 0.1154, 0.8974, 0.8759], ["O", 0.007, 0.5063, 0.9635], ["O", 0.1796, 0.8372, 0.9615], ["O", 0.4725, 0.7071, 0.7963], ["O", 0.2631, 0.1007, 0.8934], ["O", 0.1161, 0.7466, 0.7314], ["Sc", 0.6986, 0.9813, 0.8134], ["O", 0.7783, 0.1824, 0.8978], ["Sc", 0.7108, 0.2757, 0.7484], ["O", 0.8291, 0.1755, 0.6654], ["O", 0.1022, 0.3297, 0.7952], ["Sc", 0.3767, 0.2724, 0.754], ["Sc", 0.3956, 0.8515, 0.872], ["O", 0.0821, 0.5033, 0.8388], ["Sn", 0.8844, 0.8184, 0.8208], ["O", 0.8397, 0.4635, 0.7217], ["Sc", 0.6491, 0.9942, 0.9284], ["Sc", 0.3989, 0.0541, 0.8113], ["Sn", 0.8643, 0.8561, 0.6981], ["Sc", 0.0728, 0.6725, 0.9291], ["O", 0.8046, 0.9524, 0.9082], ["O", 0.5196, 0.7997, 0.899], ["O", 0.9887, 0.9907, 0.6658], ["Sn", 0.3833, 0.3011, 0.8765], ["O", 0.2331, 0.822, 0.8998], ["O", 0.1559, 0.3453, 0.6669], ["O", 0.1701, 0.8371, 0.664], ["O", 0.7302, 0.6335, 0.7963], ["O", 0.4976, 0.0111, 0.6636], ["O", 0.9081, 0.9925, 0.7952], ["Sc", 0.4536, 0.1503, 0.6958], ["Sn", 0.6054, 0.6669, 0.7656], ["O", 0.3344, 0.663, 0.6651], ["O", 0.662, 0.8386, 0.6655], ["Sc", 0.3377, 0.014, 0.9327], ["O", 0.5503, 0.4983, 0.8518], ["O", 0.4619, 0.2235, 0.8425], ["Sn", 0.1551, 0.9301, 0.7542], ["O", 0.5695, 0.3281, 0.8983], ["O", 0.2796, 0.3401, 0.7282], ["O", 0.4474, 0.4499, 0.7879], ["O", 0.4901, 0.4985, 0.961], ["Sc", 0.9179, 0.1005, 0.8786], ["O", 0.919, 0.271, 0.7338], ["Sc", 0.9505, 0.3408, 0.9298], ["O", 0.7748, 0.1685, 0.7835], ["O", 0.6773, 0.8431, 0.9611], ["O", 0.828, 0.6568, 0.962], ["Sc", 0.2111, 0.7205, 0.6918]]}, "structure_after_r2scan": {"lattice_angstrom": [[9.228, 5.328, 0.0], [-9.228, 5.328, 0.0], [0.0, 0.0, 43.661]], "sites_fractional": [["Si", 0.0011, 0.5025, 0.6274], ["Si", 0.1677, 0.8348, 0.6277], ["Si", 0.9983, 0.9986, 0.6286], ["Si", 0.1645, 0.333, 0.6288], ["Si", 0.3339, 0.6645, 0.6279], ["Si", 0.3327, 0.1675, 0.6278], ["Si", 0.5018, 0.4989, 0.6304], ["Si", 0.6653, 0.8341, 0.6277], ["Si", 0.4972, 0.0012, 0.626], ["Si", 0.6643, 0.3336, 0.6281], ["Si", 0.8345, 0.6695, 0.6282], ["Si", 0.8318, 0.1675, 0.6276], ["C", 0.1678, 0.6671, 0.6132], ["C", 0.3319, 0.001, 0.6126], ["C", 0.1643, 0.1666, 0.6144], ["C", 0.3344, 0.4977, 0.6146], ["C", 0.4992, 0.8336, 0.6135], ["C", 0.5002, 0.3351, 0.6135], ["C", 0.6664, 0.667, 0.6147], ["C", 0.8324, 0.0007, 0.6137], ["C", 0.6661, 0.1681, 0.6134], ["C", 0.8327, 0.5016, 0.6144], ["C", 0.9995, 0.8334, 0.6137], ["C", 0.999, 0.3339, 0.6137], ["Si", 0.167, 0.6667, 0.5701], ["Si", 0.3329, 0.0001, 0.5698], ["Si", 0.166, 0.1666, 0.5706], ["Si", 0.3337, 0.499, 0.5707], ["Si", 0.4997, 0.8332, 0.57], ["Si", 0.5, 0.3339, 0.5704], ["Si", 0.6664, 0.6663, 0.5706], ["Si", 0.8332, 0.0002, 0.5702], ["Si", 0.6665, 0.1672, 0.57], ["Si", 0.833, 0.5005, 0.5704], ["Si", 0.9997, 0.8331, 0.5702], ["Si", 0.9999, 0.3332, 0.5702], ["C", 0.1667, 0.5, 0.5557], ["C", 0.3333, 0.8333, 0.5557], ["C", 0.1667, 1.0, 0.5557], ["C", 0.3333, 0.3333, 0.5557], ["C", 0.5, 0.6667, 0.5557], ["C", 0.5, 0.1667, 0.5557], ["C", 0.6667, 0.5, 0.5557], ["C", 0.8333, 0.8333, 0.5557], ["C", 0.6667, 1.0, 0.5557], ["C", 0.8333, 0.3333, 0.5557], ["C", 0.0, 0.6667, 0.5557], ["C", 0.0, 0.1667, 0.5557], ["Si", 0.1667, 0.5, 0.5123], ["Si", 0.3333, 0.8333, 0.5123], ["Si", 0.1667, 1.0, 0.5123], ["Si", 0.3333, 0.3333, 0.5123], ["Si", 0.5, 0.6667, 0.5123], ["Si", 0.5, 0.1667, 0.5123], ["Si", 0.6667, 0.5, 0.5123], ["Si", 0.8333, 0.8333, 0.5123], ["Si", 0.6667, 1.0, 0.5123], ["Si", 0.8333, 0.3333, 0.5123], ["Si", 0.0, 0.6667, 0.5123], ["Si", 0.0, 0.1667, 0.5123], ["C", 0.1667, 0.6667, 0.4979], ["C", 0.3333, 0.0, 0.4979], ["C", 0.1667, 0.1667, 0.4979], ["C", 0.3333, 0.5, 0.4979], ["C", 0.5, 0.8333, 0.4979], ["C", 0.5, 0.3333, 0.4979], ["C", 0.6667, 0.6667, 0.4979], ["C", 0.8333, 0.0, 0.4979], ["C", 0.6667, 0.1667, 0.4979], ["C", 0.8333, 0.5, 0.4979], ["C", 0.0, 0.8333, 0.4979], ["C", 0.0, 0.3333, 0.4979], ["Si", 0.1667, 0.6667, 0.4546], ["Si", 0.3333, 0.0, 0.4546], ["Si", 0.1667, 0.1667, 0.4546], ["Si", 0.3333, 0.5, 0.4546], ["Si", 0.5, 0.8333, 0.4546], ["Si", 0.5, 0.3333, 0.4546], ["Si", 0.6667, 0.6667, 0.4546], ["Si", 0.8333, 0.0, 0.4546], ["Si", 0.6667, 0.1667, 0.4546], ["Si", 0.8333, 0.5, 0.4546], ["Si", 0.0, 0.8333, 0.4546], ["Si", 0.0, 0.3333, 0.4546], ["C", 1.0, 0.5, 0.4404], ["C", 0.1667, 0.8333, 0.4404], ["C", 0.0, 0.0, 0.4404], ["C", 0.1667, 0.3333, 0.4404], ["C", 0.3333, 0.6667, 0.4404], ["C", 0.3333, 0.1667, 0.4404], ["C", 0.5, 0.5, 0.4404], ["C", 0.6667, 0.8333, 0.4404], ["C", 0.5, 1.0, 0.4404], ["C", 0.6667, 0.3333, 0.4404], ["C", 0.8333, 0.6667, 0.4404], ["C", 0.8333, 0.1667, 0.4404], ["Si", 1.0, 0.5, 0.397], ["Si", 0.1667, 0.8333, 0.397], ["Si", 0.0, 0.0, 0.397], ["Si", 0.1667, 0.3333, 0.397], ["Si", 0.3333, 0.6667, 0.397], ["Si", 0.3333, 0.1667, 0.397], ["Si", 0.5, 0.5, 0.397], ["Si", 0.6667, 0.8333, 0.397], ["Si", 0.5, 1.0, 0.397], ["Si", 0.6667, 0.3333, 0.397], ["Si", 0.8333, 0.6667, 0.397], ["Si", 0.8333, 0.1667, 0.397], ["C", 0.1667, 0.6667, 0.3825], ["C", 0.3333, 0.0, 0.3825], ["C", 0.1667, 0.1667, 0.3825], ["C", 0.3333, 0.5, 0.3825], ["C", 0.5, 0.8333, 0.3825], ["C", 0.5, 0.3333, 0.3825], ["C", 0.6667, 0.6667, 0.3825], ["C", 0.8333, 0.0, 0.3825], ["C", 0.6667, 0.1667, 0.3825], ["C", 0.8333, 0.5, 0.3825], ["C", 0.0, 0.8333, 0.3825], ["C", 0.0, 0.3333, 0.3825], ["H", 0.1667, 0.6667, 0.358], ["H", 0.3333, 0.0, 0.358], ["H", 0.1667, 0.1667, 0.358], ["H", 0.3333, 0.5, 0.358], ["H", 0.5, 0.8333, 0.358], ["H", 0.5, 0.3333, 0.358], ["H", 0.6667, 0.6667, 0.358], ["H", 0.8333, 0.0, 0.358], ["H", 0.6667, 0.1667, 0.358], ["H", 0.8333, 0.5, 0.358], ["H", 0.0, 0.8333, 0.358], ["H", 0.0, 0.3333, 0.358], ["Si", 0.0024, 0.4998, 0.0008], ["Si", 0.1694, 0.8333, 0.9996], ["Si", 0.9994, 0.9976, 0.9992], ["Si", 0.1636, 0.3315, 0.9997], ["Si", 0.3359, 0.6691, 0.0009], ["Si", 0.3342, 0.1645, 0.9983], ["Si", 0.4983, 0.4975, 0.9995], ["Si", 0.6684, 0.8339, 0.9993], ["Si", 0.5002, 0.9992, 0.9989], ["Si", 0.6663, 0.3331, 0.9995], ["Si", 0.8328, 0.6623, 0.001], ["Si", 0.8317, 0.165, 0.9984], ["C", 0.1683, 0.6673, 0.0147], ["C", 0.3345, 0.9993, 0.014], ["C", 0.1669, 0.1657, 0.013], ["C", 0.3324, 0.4987, 0.0141], ["C", 0.5029, 0.8349, 0.0141], ["C", 0.4996, 0.3325, 0.0137], ["C", 0.6662, 0.6653, 0.0136], ["C", 0.8338, 0.0002, 0.0138], ["C", 0.6663, 0.1661, 0.0133], ["C", 0.8337, 0.498, 0.0145], ["C", 0.0003, 0.8309, 0.0138], ["C", 0.9979, 0.3305, 0.0141], ["Si", 0.167, 0.667, 0.0577], ["Si", 0.3337, 0.9998, 0.0573], ["Si", 0.1667, 0.1664, 0.0569], ["Si", 0.333, 0.4994, 0.0575], ["Si", 0.5008, 0.8341, 0.0575], ["Si", 0.4997, 0.3329, 0.0572], ["Si", 0.6664, 0.6664, 0.0574], ["Si", 0.8333, 0.0004, 0.0572], ["Si", 0.6664, 0.1664, 0.057], ["Si", 0.8332, 0.4995, 0.0577], ["Si", 0.0002, 0.8328, 0.0574], ["Si", 0.9992, 0.3322, 0.0574], ["C", 0.1667, 0.5, 0.072], ["C", 0.3333, 0.8333, 0.072], ["C", 0.1667, 1.0, 0.072], ["C", 0.3333, 0.3333, 0.072], ["C", 0.5, 0.6667, 0.072], ["C", 0.5, 0.1667, 0.072], ["C", 0.6667, 0.5, 0.072], ["C", 0.8333, 0.8333, 0.072], ["C", 0.6667, 1.0, 0.072], ["C", 0.8333, 0.3333, 0.072], ["C", 0.0, 0.6667, 0.072], ["C", 0.0, 0.1667, 0.072], ["Si", 0.1667, 0.5, 0.1153], ["Si", 0.3333, 0.8333, 0.1153], ["Si", 0.1667, 1.0, 0.1153], ["Si", 0.3333, 0.3333, 0.1153], ["Si", 0.5, 0.6667, 0.1153], ["Si", 0.5, 0.1667, 0.1153], ["Si", 0.6667, 0.5, 0.1153], ["Si", 0.8333, 0.8333, 0.1153], ["Si", 0.6667, 1.0, 0.1153], ["Si", 0.8333, 0.3333, 0.1153], ["Si", 0.0, 0.6667, 0.1153], ["Si", 0.0, 0.1667, 0.1153], ["C", 0.1667, 0.6667, 0.1298], ["C", 0.3333, 0.0, 0.1298], ["C", 0.1667, 0.1667, 0.1298], ["C", 0.3333, 0.5, 0.1298], ["C", 0.5, 0.8333, 0.1298], ["C", 0.5, 0.3333, 0.1298], ["C", 0.6667, 0.6667, 0.1298], ["C", 0.8333, 0.0, 0.1298], ["C", 0.6667, 0.1667, 0.1298], ["C", 0.8333, 0.5, 0.1298], ["C", 0.0, 0.8333, 0.1298], ["C", 0.0, 0.3333, 0.1298], ["Si", 0.1667, 0.6667, 0.173], ["Si", 0.3333, 0.0, 0.173], ["Si", 0.1667, 0.1667, 0.173], ["Si", 0.3333, 0.5, 0.173], ["Si", 0.5, 0.8333, 0.173], ["Si", 0.5, 0.3333, 0.173], ["Si", 0.6667, 0.6667, 0.173], ["Si", 0.8333, 0.0, 0.173], ["Si", 0.6667, 0.1667, 0.173], ["Si", 0.8333, 0.5, 0.173], ["Si", 0.0, 0.8333, 0.173], ["Si", 0.0, 0.3333, 0.173], ["C", 1.0, 0.5, 0.1873], ["C", 0.1667, 0.8333, 0.1873], ["C", 0.0, 0.0, 0.1873], ["C", 0.1667, 0.3333, 0.1873], ["C", 0.3333, 0.6667, 0.1873], ["C", 0.3333, 0.1667, 0.1873], ["C", 0.5, 0.5, 0.1873], ["C", 0.6667, 0.8333, 0.1873], ["C", 0.5, 1.0, 0.1873], ["C", 0.6667, 0.3333, 0.1873], ["C", 0.8333, 0.6667, 0.1873], ["C", 0.8333, 0.1667, 0.1873], ["Si", 1.0, 0.5, 0.2307], ["Si", 0.1667, 0.8333, 0.2307], ["Si", 0.0, 0.0, 0.2307], ["Si", 0.1667, 0.3333, 0.2307], ["Si", 0.3333, 0.6667, 0.2307], ["Si", 0.3333, 0.1667, 0.2307], ["Si", 0.5, 0.5, 0.2307], ["Si", 0.6667, 0.8333, 0.2307], ["Si", 0.5, 1.0, 0.2307], ["Si", 0.6667, 0.3333, 0.2307], ["Si", 0.8333, 0.6667, 0.2307], ["Si", 0.8333, 0.1667, 0.2307], ["C", 0.1667, 0.6667, 0.2451], ["C", 0.3333, 0.0, 0.2451], ["C", 0.1667, 0.1667, 0.2451], ["C", 0.3333, 0.5, 0.2451], ["C", 0.5, 0.8333, 0.2451], ["C", 0.5, 0.3333, 0.2451], ["C", 0.6667, 0.6667, 0.2451], ["C", 0.8333, 0.0, 0.2451], ["C", 0.6667, 0.1667, 0.2451], ["C", 0.8333, 0.5, 0.2451], ["C", 0.0, 0.8333, 0.2451], ["C", 0.0, 0.3333, 0.2451], ["H", 0.1667, 0.6667, 0.2696], ["H", 0.3333, 0.0, 0.2696], ["H", 0.1667, 0.1667, 0.2696], ["H", 0.3333, 0.5, 0.2696], ["H", 0.5, 0.8333, 0.2696], ["H", 0.5, 0.3333, 0.2696], ["H", 0.6667, 0.6667, 0.2696], ["H", 0.8333, 0.0, 0.2696], ["H", 0.6667, 0.1667, 0.2696], ["H", 0.8333, 0.5, 0.2696], ["H", 0.0, 0.8333, 0.2696], ["H", 0.0, 0.3333, 0.2696], ["O", 0.6222, 0.1233, 0.7181], ["Sn", 0.095, 0.6742, 0.8162], ["O", 0.7521, 0.3461, 0.8381], ["Sn", 0.9876, 0.3384, 0.6906], ["O", 0.6693, 0.8859, 0.7677], ["Sc", 0.3374, 0.4846, 0.6991], ["O", 0.9266, 0.4867, 0.7883], ["O", 0.72, 0.8196, 0.8429], ["O", 0.3812, 0.4637, 0.8994], ["O", 0.1741, 0.5368, 0.9149], ["O", 0.9929, 0.9447, 0.7351], ["O", 0.4196, 0.8406, 0.7149], ["Sn", 0.6358, 0.1974, 0.872], ["O", 0.8828, 0.1518, 0.8377], ["O", 0.3399, 0.1699, 0.6644], ["O", 0.2506, 0.3202, 0.8457], ["Sn", 0.7089, 0.4774, 0.9293], ["Sn", 0.4075, 0.776, 0.7589], ["O", 0.3727, 0.6247, 0.8514], ["O", 0.0428, 0.8019, 0.7899], ["O", 0.3456, 0.676, 0.9634], ["O", 0.5613, 0.0163, 0.8383], ["O", 0.9938, 0.9863, 0.9621], ["O", 0.3163, 0.0787, 0.7296], ["O", 0.7284, 0.6698, 0.7238], ["Sn", 0.3087, 0.5039, 0.8102], ["O", 0.9631, 0.7057, 0.8458], ["O", 0.0609, 0.2716, 0.898], ["Sc", 0.1893, 0.4532, 0.8758], ["O", 0.6923, 0.6428, 0.9097], ["O", 0.5106, 0.4997, 0.6689], ["O", 0.4534, 0.6308, 0.7366], ["O", 0.158, 0.5165, 0.7138], ["O", 0.5662, 0.2598, 0.7835], ["Sc", 0.0351, 0.538, 0.7469], ["O", 0.6596, 0.3343, 0.6661], ["O", 0.5008, 0.0293, 0.8996], ["O", 0.1583, 0.3423, 0.9616], ["Sn", 0.699, 0.4965, 0.6962], ["O", 0.7855, 0.9742, 0.714], ["Sc", 0.8772, 0.0658, 0.7534], ["Sn", 0.846, 0.8268, 0.9366], ["O", 0.832, 0.6729, 0.6679], ["O", 0.2129, 0.6257, 0.7825], ["O", 0.259, 0.8585, 0.8375], ["O", 0.0061, 0.5056, 0.6653], ["Sn", 0.3258, 0.509, 0.941], ["O", 0.8867, 0.4828, 0.913], ["Sn", 0.5742, 0.6658, 0.8749], ["Sn", 0.6158, 0.963, 0.6931], ["Sn", 0.9173, 0.3272, 0.8143], ["O", 0.5013, 0.996, 0.9608], ["O", 0.6683, 0.3365, 0.962], ["Sn", 0.6109, 0.4104, 0.8161], ["O", 0.993, 0.8024, 0.9119], ["O", 0.0294, 0.9949, 0.85], ["O", 0.3389, 0.154, 0.9614], ["Sc", 0.1126, 0.149, 0.8157], ["O", 0.3677, 0.9257, 0.7751], ["O", 0.8266, 0.1652, 0.9602], ["O", 0.5567, 0.3389, 0.7239], ["O", 0.2427, 0.1006, 0.789], ["Sc", 0.1188, 0.8907, 0.8765], ["O", 0.0091, 0.503, 0.9636], ["O", 0.1802, 0.8344, 0.9618], ["O", 0.4762, 0.697, 0.7956], ["O", 0.2666, 0.095, 0.894], ["O", 0.1283, 0.7438, 0.7323], ["Sc", 0.7067, 0.9775, 0.8134], ["O", 0.7815, 0.1768, 0.8979], ["Sc", 0.7159, 0.2728, 0.7483], ["O", 0.8284, 0.1713, 0.6659], ["O", 0.112, 0.3278, 0.7965], ["Sc", 0.3819, 0.2684, 0.754], ["Sc", 0.3994, 0.8461, 0.8726], ["O", 0.0836, 0.4981, 0.8396], ["Sn", 0.8906, 0.8134, 0.8205], ["O", 0.8437, 0.4624, 0.7221], ["Sc", 0.6518, 0.9901, 0.9296], ["Sc", 0.4034, 0.0466, 0.8113], ["Sn", 0.8656, 0.8534, 0.697], ["Sc", 0.078, 0.6681, 0.9298], ["O", 0.8061, 0.9472, 0.9086], ["O", 0.5203, 0.7898, 0.8989], ["O", 0.9913, 0.9908, 0.6659], ["Sn", 0.3881, 0.2946, 0.8771], ["O", 0.2364, 0.8158, 0.9001], ["O", 0.1566, 0.3399, 0.667], ["O", 0.1712, 0.8326, 0.6646], ["O", 0.7338, 0.6277, 0.7962], ["O", 0.4975, 0.0079, 0.664], ["O", 0.9164, 0.9892, 0.7953], ["Sc", 0.4582, 0.1505, 0.695], ["Sn", 0.6134, 0.6642, 0.7649], ["O", 0.3368, 0.6583, 0.6652], ["O", 0.6655, 0.8369, 0.6658], ["Sc", 0.3398, 0.0108, 0.9338], ["O", 0.5558, 0.4911, 0.8522], ["O", 0.4658, 0.2159, 0.8431], ["Sn", 0.1589, 0.9258, 0.7538], ["O", 0.5735, 0.3211, 0.8989], ["O", 0.2843, 0.3363, 0.7286], ["O", 0.45, 0.4387, 0.7893], ["O", 0.4903, 0.4949, 0.9613], ["Sc", 0.9212, 0.0941, 0.879], ["O", 0.9245, 0.2684, 0.7334], ["Sc", 0.9543, 0.3361, 0.9307], ["O", 0.7834, 0.1646, 0.7836], ["O", 0.678, 0.84, 0.9613], ["O", 0.8279, 0.6532, 0.9621], ["Sc", 0.2182, 0.7182, 0.6914]]}, "definitions": "The barrier for holes is the channel's valence edge less the insulator's, and that for electrons is the insulator's conduction edge less the channel's. By our own rule, the glass's valence edge passes over one filled level for every 20 anions, which in oxides usually puts it 0.2 to 0.7 eV under the highest, and with nitrogen can put it further. Its conduction edge passes over up to as many empty levels that are spread over fewer than ten atoms.", "run_times": ["r²SCAN and HSE06 on the channel's crystal (8 atoms): 8 s on 16 vCPUs (Intel Xeon).", "melt, quench and vibrations of the glass with PET-MAD, 6 runs (110 atoms): 2,367 to 4,949 s each on 4 vCPUs (AMD EPYC).", "r²SCAN relaxation of the glass in the DFT code, 6 runs (110 atoms): 185 to 1,303 s each on 16 vCPUs (AMD EPYC, Intel Xeon).", "levels of the glass in the DFT code, once with HSE06 and twice with dielectric-dependent PBE0, 6 runs (110 atoms): 324 to 819 s each on 16 vCPUs (AMD EPYC, Intel Xeon).", "melt and quench of the insulator on the channel with PET-MAD, 10 runs (279 atoms): 785 to 2,337 s each on 16 vCPUs (AMD EPYC, Intel Xeon).", "r²SCAN relaxation of the stack in the DFT code, 10 runs (375 atoms): 186 to 452 s each on 16 vCPUs (AMD EPYC, Intel Xeon)."]}